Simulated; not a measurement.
{"formula": "K2CaNb2O7", "space_group": "I4/mmm", "property": "spin–orbit splittings at the band edges", "method": {"name": "r²SCAN with spin–orbit coupling", "program": "dft", "known_error": "In our tests on 11 semiconductors with no atom heavier than tellurium, r²SCAN's split-off energies were typically 5% under the measured ones (in Carrier and Wei, arXiv:cond-mat/0403409), while its gaps are usually too narrow, and its spin splittings have had only one test against measurement (Sakano et al., arXiv:1205.3005)."}, "notes": ["The bands, and so the gap, were made self-consistent with spin–orbit coupling, with no atom moved.", "The crystal has an inversion, which with time reversal keeps every level twofold, so no band's spins are split.", "Coordinates of k are in the reciprocal axes of the conventional cell.", "The remaining notes are on the crystal's structure and ground state.", "The gap in r²SCAN is typically 20 to 30% too narrow, by our tests."], "values": {"r²SCAN_gap_without_the_coupling_eV": 1.93, "r²SCAN_gap_with_the_coupling_eV": 1.93, "valence_top_at": "zone-boundary point k = (0.5, 0.5, 0)", "conduction_bottom_at": "Γ", "valence_spin_splitting_meV": 0, "valence_spin_splitting_coefficient_α_eV_Å": 0, "conduction_spin_splitting_meV": 0, "conduction_spin_splitting_coefficient_α_eV_Å": 0}, "structure": {"cell": {"a": 3.968, "c": 21.575}, "sites": [["K", "4e", 0, 0, 0.1919], ["Ca", "2a", 0, 0, 0], ["Nb", "4e", 0, 0, 0.4045], ["O", "2b", 0, 0, 0.5], ["O", "4e", 0, 0, 0.3187], ["O", "8g", 0, 0.5, 0.0855]], "relaxed_in": "r²SCAN", "starting_structure": "a calculated one from the Alexandria database"}, "ground_state": {"method": "r²SCAN", "program": "dft", "energy_above_hull_meV_per_atom": 13, "magnetic_order": "none"}, "notes_on_the_results": {"notes": ["Without the coupling, neither edge is a threefold level that lies clear of the other bands, so no split-off energy is given."]}, "run_times": {"this_property": ["r²SCAN+SOC single point with band energies (12 atoms, 64 k-points, with a search for the band edges over many further k-points): 7 s on 16 vCPUs (AMD EPYC)."]}}